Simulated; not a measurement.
{"formula": "Sc3AlTe6", "space_group": "Cmc2_1", "property": "orbital make-up of the electronic states", "method": {"name": "r²SCAN+rVV10, with Löwdin's projections of the states", "program": "our DFT code", "known_error": "In our tests on 61 crystals, our DFT code and VASP agreed within 0.05 eV on a centre and 1 point on a share nine times in ten, but another choice of orbitals often changes a share by 10 to 60% of itself, and typically moves a centre by 0.1 eV, or by 0.3 for an early metal's d and 0.7 for a metal's p."}, "notes": ["Our DFT code projects the states on free atoms' orbitals, made orthogonal by Löwdin's method, and our own script averages over energy, so counts and shares are approximate.", "A shell's centre is the mean energy of the middle 80% of its filled states, over all its element's atoms, and its marks are the means around their 10% and 90% points. Its count includes its share of the bonds, so a formally empty shell has one too.", "Energies are from the valence-band top, and states are counted down to −17 eV. A shell may have gaps between its marks, so its centre is a mean and needn't be a level. Weight in a distant band can pull a mark far out, and the centre too.", "The shares of the highest filled and the lowest empty state are means over any states that are degenerate with them. Those within 0.3 eV can differ, since a flatter band nearby can outweigh that state.", "The rest of the states lies in shells that aren't named, such as most elements' outer s, or in no orbital, as between the atoms. Most metals' empty p shells aren't projected on, so their neighbours' counts and shares take in part of that weight.", "The d shell of Sc is wide enough to take in part of the neighbours' states, so its weight in the filled states can be too high.", "These states are calculated without spin–orbit coupling, which would split Te 5p.", "The remaining notes are on the crystal's structure and ground state.", "Without spin–orbit coupling, a narrow gap in r²SCAN+rVV10 of a compound of Sb, Te, Hg or Tl can be too wide as well as too narrow."], "structure": {"cell": {"a": 11.592, "b": 14.324, "c": 6.958}, "sites": [["Sc", "4a", 0, 0.0934, 0], ["Sc", "8b", 0.1811, 0.4038, 0.1081], ["Al", "4a", 0, 0.2921, 0.6408], ["Te", "4a", 0, 0.2798, 0.2681], ["Te", "4a", 0, 0.4605, 0.7932], ["Te", "8b", 0.1644, 0.0384, 0.3017], ["Te", "8b", 0.1728, 0.2245, 0.8347]], "relaxed_in": "r²SCAN+rVV10", "starting_structure": "a calculated one from the Alexandria database"}, "values": {"filled_shells": {"Sc 3d": {"electrons_per_atom": 1.7, "centre_eV": -2.1, "lower_mark_eV": null, "upper_mark_eV": -0.6}, "Al 3p": {"electrons_per_atom": 1.9, "centre_eV": null, "lower_mark_eV": null, "upper_mark_eV": -1.5}, "Te 5s": {"electrons_per_atom": 1.7, "centre_eV": -11.0, "lower_mark_eV": -11.9, "upper_mark_eV": -8.5}, "Te 5p": {"electrons_per_atom": 4.6, "centre_eV": -2.53, "lower_mark_eV": -4.6, "upper_mark_eV": -0.8}}, "shares_within_0.3_eV_of_the_valence_band_top_percent": {"Te 5p": 77, "Sc 3d": 20, "the rest": 3}, "shares_within_0.3_eV_of_the_conduction_band_bottom_percent": {"Sc 3d": 77, "Te 5p": 6, "Al 3p": 3, "Te 5s": 1, "the rest": 13}, "shares_of_the_highest_filled_state_percent": {"Te 5p": 74, "Sc 3d": 24, "the rest": 2}, "shares_of_the_lowest_empty_state_percent": {"Sc 3d": 81, "Te 5p": 4, "Al 3p": 2, "Te 5s": 1, "the rest": 11}}, "ground_state": {"method": "r²SCAN+rVV10", "program": "our DFT code", "energy_above_hull_meV_per_atom": 104, "magnetic_order": "none"}, "notes_on_the_results": {"notes": ["Part of Al 3p lies far down, among the s bands, which pull its lower mark down to −11.4 eV, and can pull its centre too, which comes out at −5.40 eV, so neither is given as a value.", "Part of Sc 3d lies far down, among the s bands, which pull its lower mark down to −6.7 eV, so that isn't given as a value."]}, "run_times": {"this_property": ["Our DFT code, r²SCAN+rVV10 single point with density of states (20 atoms, 80 k-points, 288-point k-mesh for the density of states): 1.7 min on 16 vCPUs (AMD EPYC)."]}}